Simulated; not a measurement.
{"formula": "PdGaSb", "space_group": "P4_2/mmc", "property": "electric field gradients and quadrupole couplings", "method": {"name": "r²SCAN", "program": "our DFT code", "known_error": "In our tests on 74 crystals, 83 quadrupole couplings of various elements lay typically 10% from the measured ones, and within 25% four times in five, though small ones can be far off."}, "notes": ["The gradients are for atoms at rest. Vzz is the tensor's principal value of largest size. A coupling is the size of eQVzz/h, for the isotope's tabulated quadrupole moment Q (Stone, IAEA, INDC(NDS)-0833, 2021).", "Spin–orbit coupling is left out, which can move the gradients at and beside Sb. In our tests it moved some heavy elements' by next to nothing, and Bi's in Bi₂Se₃ by over half.", "The gradient at Pd is what is left of large parts that cancel. In our repeats of gradients over 0.3 × 10²¹ V/m² that passed our other checks, our DFT code's and VASP's sizes differed by over a quarter at 3 of 36 sites of Pd and 12 of 55 of Pt."], "caution": "Some of these results are doubtful; see the notes after them.", "values": {"sites": {"Pd": {"Vzz_1e21_V_per_m2": 1.14, "asymmetry": 0.23, "isotope": "105Pd", "quadrupole_coupling_size_MHz": 18.2, "highest_NQR_line_MHz": 5.41}, "Ga": {"Vzz_1e21_V_per_m2": -2.41, "asymmetry": 0.0, "isotope": "69Ga", "quadrupole_coupling_size_MHz": 9.97, "highest_NQR_line_MHz": 4.98}, "Sb": {"Vzz_1e21_V_per_m2": 4.82, "asymmetry": 0.0, "Vzz_axis": "along c", "isotope": "121Sb", "quadrupole_coupling_size_MHz": 63.3, "highest_NQR_line_MHz": 19.0}}}, "structure": {"cell": {"a": 4.383, "c": 6.464}, "sites": [["Pd", "2c", 0, 0.5, 0], ["Ga", "2e", 0, 0, 0.25], ["Sb", "2f", 0.5, 0.5, 0.25]], "relaxed_in": "r²SCAN", "starting_structure": "a calculated one from the Alexandria database"}, "ground_state": {"method": "r²SCAN", "program": "our DFT code", "energy_above_hull_meV_per_atom": 144, "magnetic_order": "none"}, "notes_on_the_results": {"notes": ["At Sb, a coarser mesh of k-points changes the gradient by 6%.", "By Löwdin's projections, Sb's p orbital along the axis of Vzz holds 1.04 electrons, and the two across it 1.06 each on average. These counts move charge from anions to cations, so they compare only between sites with like neighbours, and to about 0.03 electron. In our tests an imbalance of under 0.2 electron followed the gradient poorly.", "At Pd and Ga, a coarser mesh of k-points may change the gradient by up to a quarter, or by 0.04 × 10²¹ V/m² where it is small."]}, "run_times": {"this_property": ["Our DFT code, r²SCAN single point with electric field gradients (6 atoms, 3,042 k-points): 9 s on 16 vCPUs (Intel Xeon).", "Our DFT code, r²SCAN single point with electric field gradients (6 atoms, 1,536 k-points): 30 s on 4 vCPUs (Intel Xeon).", "Our DFT code, r²SCAN single point (6 atoms, 720 k-points): 23 s on 4 vCPUs (Intel Xeon).", "Together these used 5.9 vCPU-minutes."]}}